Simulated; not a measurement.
{"title": "On MgCl₂(10-14), one Mg atom takes 1 PF₃", "sort": "ligand addition", "process": "A model of a step in thermal atomic layer etching. Materials and reagents are varied systematically, so this pair needn't be a known or workable etch.", "surface": "MgCl₂(10-14). The reacting atom is one of the top Mg atoms, chosen for its low coordination. It starts with 5 Cl as neighbours, of which no Cl is terminal.", "notation": "Each energy is that of its equation's right side less the left, so it's negative where energy is released. What isn't in square brackets is a gas.", "series": [{"series": "On chlorides, heavier halides and chlorinated surfaces, a metal atom takes 1 PF₃", "what_changes": "the surface", "here": "MgCl₂(10-14)"}, {"series": "On the (10-14) face of a dichloride of the CdCl₂ type, a metal atom takes 1 PF₃", "what_changes": "the compound", "here": "MgCl₂"}, {"series": "On MgCl₂(10-14), one Mg atom takes 1 of a neutral base", "what_changes": "the ligand", "here": "PF₃"}, {"series": "On MgCl₂(10-14), one Mg atom takes one PF₃ after another", "what_changes": "their number", "here": 1}], "method": {"slab": "The slab was cut from the crystal, at r²SCAN+rVV10's lattice, as a stoichiometric and nonpolar one whose ending the learned potential PET-MAD chose. Both its sides were relaxed in r²SCAN+rVV10 before its lowest atoms were held. For this record DFT relaxed all but the 18 held atoms of the slab's 72 (Mg₂₄Cl₄₈), in a periodic cell of 13.03 by 13.03 Å at 113° (1.56 nm²) that is 27.5 Å high.", "dft": "Plane-wave PAW DFT in our DFT code, with a cutoff of 570 eV (around which the plane waves fade out), the Γ point alone, Gaussian smearing of 0.02 eV and a dipole correction. Each gas is one molecule in a box, at the same cutoff. Structures were converged on r²SCAN+rVV10's own forces, to 0.03 eV/Å unless a doubt says otherwise, by our optimiser, in which a learned potential only chooses the next point. Each energy is then a single point with a search for lower electronic states, magnetic ones included. The values in HSE06-D3(BJ), rev-vdW-DF2, RPBE and ωB97M-V are such single points on r²SCAN+rVV10's structures, and not those methods' own minima or saddles. RPBE has no dispersion term, so can put a state that dispersion binds, as it does a large adsorbed molecule, far too high.", "search": "Each changed surface was searched with the potential PET-MAD-S 1.6, learned from r²SCAN without spin, with D3(BJ) added, in 144 to 480 relaxations from random starts, short hot dynamics, ligands placed anew and hops of anions. Only forms in which every ligand is whole and bonded to the reacting atom, and no other metal atom has moved by over 1.6 Å, were counted. Those counts include a deeper search, from new starts and with more moves of anions, for the surface without its Mg atom and 2 Cl. The vacancy was also searched without the limit on moves, which gained 0.1 eV at most. Molecules' shapes and spins were searched with the learned potential OrbMol-v2. DFT relaxed the lowest one or few of each, and its own lowest is given. A lower form may exist.", "crystal": "The bulk crystal is MgCl₂ in the space group R-3m, relaxed in r²SCAN+rVV10, with a 7×7×7 mesh of k-points."}, "known_errors": ["This sort of step hasn't been checked against measurements on surfaces.", "A search with twice the effort and another seed led DFT to a form of one of the changed surfaces over 0.1 eV lower in 11 of 46 repeated cases (by up to 1.33 eV). Those repeats were made without any deeper search. On halides, slabs with 1.5 to 2.1 times the atoms changed 12 cases' energies by 0.076 eV on average (2.1% of their mean size), and by at most 0.22. VASP, on the same structures and where it found the same total moments, changed 26 cases' energies by 0.035 eV on average (1.3% of their mean size), and by at most 0.18. A finer k-mesh changed 24 cases' energies by 0.007 eV on average (0.2% of their mean size), and by at most 0.08.", "With two or more ligands on the atom, one search alone can miss a far lower form. ", "Molecules and crystals passed our check of the changes between like cases, against measured or tabulated enthalpies, which include the vibrations that these energies lack. r²SCAN+rVV10's mean errors, with their shares of the enthalpies' mean size, were 0.17 eV (5%) for 19 sublimations of halides, 0.10 eV (9%) for 13 gaseous dimers and adducts, 0.31 eV (33%) for 9 gas reactions that each exchange two to four F for Cl (half of it from InF₃ alone) and 0.33 eV (35%) for 4 reactions that form gaseous acetylacetonates. In the first two groups its values mostly lie above the enthalpies. On r²SCAN+rVV10's structures the four shares were 4, 8, 50 and 52% in HSE06-D3(BJ); 11, 10, 39 and 46% in rev-vdW-DF2; 43, 42, 41 and 53% in RPBE; 4, 5, 35 and 24% in ωB97M-V.", "Energies are electronic ones, extrapolated to no smearing, with no zero-point, thermal or entropy terms and no spin–orbit coupling. They hold for this slab and coverage, and the slab's size wasn't varied for this case.", "These are differences between minima. No barrier was calculated, nor any decomposition of the ligands, and each gas is the one written molecule, though some would condense or form larger ones."], "values": [{"quantity": "energy to take up the last ligand", "definition": "[the starting surface] + PF₃ → [the surface with 1 PF₃ on its Mg atom]", "eV": {"r²SCAN+rVV10": -0.43, "HSE06-D3(BJ)": -0.44, "rev-vdW-DF2": -0.29, "RPBE": 0.08, "ωB97M-V": -0.37}, "agreement": "The 4 methods with dispersion agree on the sign, and span 0.15 eV, or 35% of r²SCAN+rVV10's value. RPBE, without dispersion, has the opposite sign to r²SCAN+rVV10."}, {"quantity": "energy for the atom to leave with its ligands", "definition": "[the surface with 1 PF₃ on its Mg atom] → [the surface without its Mg atom and 2 Cl] + MgCl₂(PF₃)", "eV": {"r²SCAN+rVV10": 3.44, "HSE06-D3(BJ)": 3.58, "rev-vdW-DF2": 3.13, "RPBE": 1.81, "ωB97M-V": 3.52}, "agreement": "The 4 methods with dispersion agree on the sign, and span 0.45 eV, or 13% of r²SCAN+rVV10's value. RPBE, without dispersion, has the same sign as r²SCAN+rVV10."}, {"quantity": "energy for the atom to leave as its plain halide", "definition": "[the starting surface] → [the surface without its Mg atom and 2 Cl] + MgCl₂", "eV": {"r²SCAN+rVV10": 3.39, "HSE06-D3(BJ)": 3.48, "rev-vdW-DF2": 3.07, "RPBE": 1.98, "ωB97M-V": 3.39}, "agreement": "The 4 methods with dispersion agree on the sign, and span 0.41 eV, or 12% of r²SCAN+rVV10's value. RPBE, without dispersion, has the same sign as r²SCAN+rVV10."}, {"quantity": "energy of the whole removal from this site", "definition": "[the starting surface] + PF₃ → [the surface without its Mg atom and 2 Cl] + MgCl₂(PF₃)", "eV": {"r²SCAN+rVV10": 3.01, "HSE06-D3(BJ)": 3.14, "rev-vdW-DF2": 2.84, "RPBE": 1.9, "ωB97M-V": 3.15}, "agreement": "The 4 methods with dispersion agree on the sign, and span 0.31 eV, or 10% of r²SCAN+rVV10's value. RPBE, without dispersion, has the same sign as r²SCAN+rVV10."}, {"quantity": "energy of the whole removal from the bulk crystal", "definition": "[one Mg atom's share of the bulk crystal] + PF₃ → MgCl₂(PF₃)", "eV": {"r²SCAN+rVV10": 2.33, "HSE06-D3(BJ)": 2.44, "rev-vdW-DF2": 2.19, "RPBE": 1.44, "ωB97M-V": 2.46}, "agreement": "The 4 methods with dispersion agree on the sign, and span 0.27 eV, or 12% of r²SCAN+rVV10's value. RPBE, without dispersion, has the same sign as r²SCAN+rVV10."}], "states": {"about": "All of these are r²SCAN+rVV10's, unless a key names another method. An atom's number is its place in the cell, and a bonded neighbour is any atom within about 1.3 times the sum of the covalent radii. A slab's gap and edges are those of the whole thin slab at its k-points, surface states and underside included, so they aren't the material's own. Where a molecule has no bound empty level, its LUMO is a state of its box. The dipole is the whole cell's, and is positive where its positive end is on top. Numbers differ from state to state. Positions are those of the reacting atom, its ligands and their bonded neighbours, or of the atoms around a vacancy, with the vacuum along +z.", "each": [{"state": "the starting surface", "formula": "Mg₂₄Cl₄₈", "bonded_neighbours_Å": {"Mg24": "Cl66 2.39, Cl61 2.39, Cl48 2.44, Cl58 2.56, Cl59 2.56"}, "bonds_that_tie_it_to_the_surface_Å": {"Mg24": [2.39, 2.39, 2.44, 2.56, 2.56]}, "bader_charges_e": {"Mg24": 1.74}, "gap_eV": {"r²SCAN+rVV10": 6.11, "HSE06-D3(BJ)": 6.69}, "band_edges_from_the_vacuum_eV": {"r²SCAN+rVV10": {"highest_filled": -7.84, "lowest_empty": -1.73}, "HSE06-D3(BJ)": {"highest_filled": -8.43, "lowest_empty": -1.74}}, "dipole_e_Å": 0.01, "positions_Å": "Mg24 9.83 1.74 13.87; Cl48 9.98 1.96 11.45; Cl58 9.31 4.24 13.98; Cl59 12.34 2.24 13.98; Cl61 10.53 -0.49 14.39; Cl66 7.51 1.51 14.39"}, {"state": "the surface with 1 PF₃ on its Mg atom", "formula": "Mg₂₄PCl₄₈F₃", "bonded_neighbours_Å": {"Mg24": "Cl66 2.42, Cl61 2.43, Cl48 2.47, Cl58 2.57, Cl59 2.58, P73 2.74"}, "bonds_that_tie_it_to_the_surface_Å": {"Mg24": [2.42, 2.43, 2.47, 2.57, 2.58]}, "ligands'_bonds_to_metal_atoms_Å": ["PF₃: P73–Mg24 2.74"], "rise_from_its_starting_place_Å": 0.09, "bader_charges_e": {"Mg24": 1.73, "P73": 2.43, "sum over the ligands": -0.02}, "gap_eV": {"r²SCAN+rVV10": 6.12, "HSE06-D3(BJ)": 6.72}, "band_edges_from_the_vacuum_eV": {"r²SCAN+rVV10": {"highest_filled": -7.78, "lowest_empty": -1.66}, "HSE06-D3(BJ)": {"highest_filled": -8.4, "lowest_empty": -1.69}}, "dipole_e_Å": 0.05, "positions_Å": "Mg24 9.84 1.75 13.96; Cl48 9.98 1.96 11.51; Cl58 9.28 4.26 13.99; Cl59 12.37 2.22 13.99; Cl61 10.54 -0.54 14.32; Cl66 7.46 1.50 14.33; P73 9.96 1.75 16.70; F74 11.34 1.51 17.39; F75 9.16 0.58 17.34; F76 9.44 2.92 17.59"}, {"state": "PF₃", "formula": "PF₃", "bader_charges_e": {"P1": 2.46}}, {"state": "the surface without its Mg atom and 2 Cl", "formula": "Mg₂₃Cl₄₆", "bonded_neighbours_Å": {"Cl46": "Mg20 2.39, Mg17 2.39", "Cl63": "Mg23 2.30, Mg17 2.50", "Cl57": "Mg15 2.29, Mg20 2.50", "Mg17": "Cl46 2.39, Cl63 2.50, Cl49 2.51, Cl56 2.58, Cl44 2.59, Cl32 2.61", "Mg23": "Cl63 2.30, Cl62 2.34, Cl56 2.39, Cl54 2.40", "Mg15": "Cl57 2.29, Cl59 2.34, Cl47 2.39, Cl58 2.40", "Cl56": "Mg23 2.39, Mg14 2.50, Mg17 2.58", "Mg14": "Cl44 2.46, Cl31 2.47, Cl40 2.47, Cl56 2.50, Cl41 2.53, Cl54 2.54"}, "gap_eV": {"r²SCAN+rVV10": 5.61, "HSE06-D3(BJ)": 6.21}, "dipole_e_Å": 0.23, "positions_Å": "Mg14 6.40 6.47 11.41; Mg15 13.34 -0.01 13.90; Mg17 9.42 4.27 11.63; Mg23 6.79 4.21 13.86; Cl46 9.98 1.95 11.47; Cl56 6.86 4.01 11.48; Cl57 12.39 2.07 14.11; Cl63 9.07 4.16 14.10"}, {"state": "MgCl₂(PF₃)", "formula": "MgPCl₂F₃", "bonded_neighbours_Å": {"Mg1": "Cl2 2.18, Cl3 2.20, P4 2.72"}, "bader_charges_e": {"Mg1": 1.7, "Cl2": -0.86, "Cl3": -0.83, "P4": 2.42}, "homo_lumo_gap_eV": {"r²SCAN+rVV10": 5.2, "HSE06-D3(BJ)": 6.1}, "positions_Å": "Mg1 7.88 7.59 8.16; Cl2 6.82 8.27 6.38; Cl3 9.05 6.38 9.58; P4 7.79 9.41 10.18; F5 9.20 9.82 10.68; F6 7.19 8.82 11.48; F7 7.11 10.80 10.18"}, {"state": "MgCl₂", "formula": "MgCl₂", "bonded_neighbours_Å": {"Mg1": "Cl3 2.17, Cl2 2.17"}, "bader_charges_e": {"Mg1": 1.7, "Cl3": -0.85}}]}, "run_times": ["r²SCAN+rVV10 relaxation in our DFT code, with the learned potential PET-MAD choosing the steps, 4 runs (69 to 76 atoms): 32 to 51 s each on 16 vCPUs (AMD EPYC).", "r²SCAN+rVV10 single point in our DFT code, with a search for lower electronic states, 4 runs (69 to 76 atoms): 41 to 110 s each on 16 vCPUs (AMD EPYC, AMD EPYC 9755).", "search for low forms with the learned potential PET-MAD and D3(BJ), 5 runs (69 to 76 atoms): 549 to 1,214 s each on 16 vCPUs (AMD EPYC, Intel Xeon).", "search for low forms with the learned potential PET-MAD and D3(BJ) (72 atoms): 711 s on 32 vCPUs (AMD EPYC).", "rev-vdW-DF2 single point in our DFT code, with a search for lower electronic states, 4 runs (69 to 76 atoms): 30 to 79 s each on 16 vCPUs (AMD EPYC, AMD EPYC 9755).", "RPBE single point in our DFT code, with a search for lower electronic states, 4 runs (69 to 76 atoms): 20 to 36 s each on 16 vCPUs (AMD EPYC).", "HSE06-D3(BJ) single point in our DFT code, with a search for lower electronic states, 3 runs (69 to 72 atoms): 12 to 16 s each on one H200.", "ωB97M-V single point in our DFT code, with a search for lower electronic states, 3 runs (69 to 72 atoms): 26 to 29 s each on one H200.", "HSE06-D3(BJ) single point in our DFT code, with a search for lower electronic states (76 atoms): 13 s on one H100.", "ωB97M-V single point in our DFT code, with a search for lower electronic states (76 atoms): 32 s on one H100.", "search for a molecule's low forms with the learned potential OrbMol-v2, 3 runs (3 to 7 atoms): 8 to 15 s each on 8 vCPUs (AMD EPYC).", "r²SCAN+rVV10 relaxation of a molecule in our DFT code, with the learned potential OrbMol-v2 choosing the steps, 3 runs (3 to 7 atoms): 14 to 49 s each on 16 vCPUs (AMD EPYC, Intel Xeon).", "r²SCAN+rVV10 single point of a molecule in our DFT code, with a search for lower electronic states, 3 runs (3 to 7 atoms): 36 to 66 s each on 8 vCPUs (AMD EPYC, Intel Xeon).", "rev-vdW-DF2 single point of a molecule in our DFT code, with a search for lower electronic states, 3 runs (3 to 7 atoms): 18 to 46 s each on 8 vCPUs (AMD EPYC, Intel Xeon).", "RPBE single point of a molecule in our DFT code, with a search for lower electronic states, 3 runs (3 to 7 atoms): 12 to 22 s each on 8 vCPUs (AMD EPYC, Intel Xeon).", "HSE06-D3(BJ) single point of a molecule in our DFT code, with a search for lower electronic states, 2 runs (3 to 4 atoms): 23 to 25 s each on 8 vCPUs (AMD EPYC).", "ωB97M-V single point of a molecule in our DFT code, with a search for lower electronic states, 2 runs (3 to 4 atoms): 52 to 57 s each on 8 vCPUs (AMD EPYC).", "HSE06-D3(BJ) single point of a molecule in our DFT code, with a search for lower electronic states (7 atoms): 10 s on one H100.", "ωB97M-V single point of a molecule in our DFT code, with a search for lower electronic states (7 atoms): 16 s on one H100.", "r²SCAN+rVV10 single point of the bulk crystal in our DFT code, with a search for lower electronic states (3 atoms): 4 s on 16 vCPUs (AMD EPYC).", "rev-vdW-DF2 single point of the bulk crystal in our DFT code, with a search for lower electronic states (3 atoms): 4 s on 16 vCPUs (AMD EPYC).", "RPBE single point of the bulk crystal in our DFT code, with a search for lower electronic states (3 atoms): 4 s on 16 vCPUs (AMD EPYC).", "HSE06-D3(BJ) single point of the bulk crystal in our DFT code, with a search for lower electronic states (3 atoms): 69 s on 16 vCPUs (AMD EPYC).", "ωB97M-V single point of the bulk crystal in our DFT code, with a search for lower electronic states (3 atoms): 16 s on one H200."]}